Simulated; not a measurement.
{"formula": "FePS3", "space_group": "C2/m", "property": "the optical frequencies, with the atoms that move in each", "method": {"name": "lattice dynamics at Γ, starting from the crystal as relaxed in vdW-DF3-opt2", "program": "VASP 6.6.1", "run_in": "vdW-DF3-opt2", "as_run": ["VASP calculated the vibrations at Γ from displacements in vdW-DF3-opt2, for the relaxed crystal."], "in_general": "The harmonic frequencies at the zone centre of the primitive cell are calculated in the ground state's own method and magnetic order, for a metal or an insulator. They leave out the longitudinal shift, anharmonicity and the rest of the zone, so they can't show that a crystal is stable. Against 15 or more crystals' measurements, r²SCAN's and HSE06's highest frequency was typically 2 or 3% off, more if soft. Our DFT code gives the force constants, or VASP the forces on displaced atoms, from which our own scripts take them. The scripts impose the crystal's symmetry and the acoustic sum rule, and find the modes."}, "notes": ["VASP calculated the vibrations at Γ from displacements in vdW-DF3-opt2, for the relaxed crystal."], "caution": "Some of these results are doubtful; see the notes after them.", "values": {"lowest_optical_vibration_at_Γ_in_cm⁻¹": -86, "highest_vibration_at_Γ_without_the_longitudinal_shift_in_cm⁻¹": 506}, "structure": {"cell": {"a": 5.757, "b": 9.951, "c": 6.175, "beta": 108.89}, "sites": [["Fe", "4g", 0, 0.1668, 0], ["P", "4i", 0.4338, 0, 0.8151], ["S", "4i", 0.217, 0, 0.2357], ["S", "8j", 0.2651, 0.3159, 0.2341]], "relaxed_in": "vdW-DF3-opt2", "starting_structure": "a measured one from the Crystallography Open Database"}, "notes_on_the_results": {"notes": ["Optical vibrations at Γ in cm⁻¹, each with the element that has the largest share of its kinetic energy: 86i (70% S), 136 (70% Fe), 158 (55% Fe), 185 (80% S), 186 (79% S), 211 (84% S), 219 (91% S), 222 (71% S), 228 (63% S), 233 (74% S), 235 (69% S), 261 (62% S), 269 (94% S), 273 (69% S), 274 (72% S), 296 (53% Fe), 296 (52% S), 301 (97% S), 305 (49% S), 307 (45% Fe), 326 (90% S), 370 (71% S), 437 (60% P), 438 (60% P), 469 (55% P), 472 (55% P), 506 (90% P). In a polar crystal these are the transverse frequencies.", "An imaginary frequency means that in vdW-DF3-opt2 the crystal would distort along that vibration. Moving the atoms along the vibration at 86i cm⁻¹ would lower the space group to Cm.", "By site, the lowest vibration's kinetic energy is 45% S2, 27% P and 25% S1.", "With an imaginary vibration, no element's frequency in step with its copies is given, nor the root mean square of all."], "on_the_method": {"caveats": ["An imaginary frequency means that in vdW-DF3-opt2 the crystal would distort along that vibration."]}}, "run_times": {"this_calculation": ["VASP, vdW-DF3-opt2 forces in one displaced cell for Γ phonons, 18 runs (10 atoms, 567 k-points): 4.0 to 9.4 min each on 16 vCPUs, summing to 1.9 h."]}}